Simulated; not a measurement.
{"formula": "RbCuO", "space_group": "I4/mmm", "property": "elastic stiffness", "method": {"name": "r²SCAN, from the stresses under strains of about 1% with the atoms relaxed, at 0 K", "program": "dft", "known_error": "In our tests of r²SCAN on semiconductors and insulators without moments, the bulk modulus was typically 6% from the measured one (167 crystals), and the shear modulus 4%, mostly too high (57)."}, "notes": ["The constants are the independent ones, in Voigt's notation, with x along a and y in the plane of a and b.", "The first three moduli are a polycrystal's, as Hill's means of Reuss's and Voigt's bounds, and they give the sound speeds and the Debye temperature. The hydrostatic bulk modulus is a single crystal's, in the limit of zero pressure. The minimum conductivity is Cahill's estimate of what vibrations alone would carry in the same solid fully disordered, at high temperature, and isn't the crystal's.", "An elastically stable crystal can still have unstable vibrations.", "The remaining notes are on the crystal's structure and ground state.", "r²SCAN puts Cu's and Ag's filled d levels too high, so such a compound's gap is typically 0.8 to 1.5 eV too narrow, and can close."], "structure": {"cell": {"a": 9.477, "c": 5.822}, "sites": [["Rb", "8i", 0.3047, 0, 0], ["Cu", "8h", 0.3645, 0.3645, 0], ["O", "8j", 0.2286, 0.5, 0]], "relaxed_in": "r²SCAN", "starting_structure": "a measured one from the Crystallography Open Database"}, "values": {"bulk_modulus_GPa": 30.8, "shear_modulus_GPa": 12.3, "young_modulus_GPa": 32.6, "poisson_ratio": 0.32, "elastically_stable": true, "elastic_constants_GPa": {"C11": 52.3, "C12": 23.5, "C13": 16.8, "C33": 58.8, "C44": 6.9, "C66": 19.0}, "density_g_per_cm3": 4.19, "hydrostatic_bulk_modulus_GPa": 30.8, "bulk_modulus_bounds_GPa": [30.8, 30.8], "shear_modulus_bounds_GPa": [10.9, 13.6], "universal_anisotropy_index": 1.2, "bulk_over_shear_modulus": 2.51, "young_moduli_along_x_y_z_GPa": [40.1, 40.1, 51.4], "linear_compressibilities_along_x_y_z_per_TPa": [10.8, 10.8, 10.8], "longitudinal_sound_speed_km_per_s": 3.36, "transverse_sound_speed_km_per_s": 1.71, "mean_sound_speed_km_per_s": 1.92, "debye_temperature_K": 205, "minimum_lattice_thermal_conductivity_W_per_m_K": 0.48}, "ground_state": {"method": "r²SCAN", "program": "dft", "energy_above_hull_meV_per_atom": 0, "magnetic_order": "none"}, "run_times": {"this_property": ["r²SCAN relaxation in a fixed cell for the elastic constants, 4 runs (12 atoms, 81 k-points): from 10 s to 12 s (both of those: 3 steps) on 16 vCPUs (AMD EPYC), summing to 42 s.", "r²SCAN relaxation in a fixed cell for the elastic constants (12 atoms, 81 k-points, 1 step): 15 s on 4 vCPUs (AMD EPYC).", "Together these used 12 vCPU-minutes."]}}